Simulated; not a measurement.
{"formula": "Li2BaHfS4", "space_group": "I-42m", "property": "electric field gradients and quadrupole couplings", "method": {"name": "r²SCAN", "program": "dft", "known_error": "In our tests on 74 crystals, 83 quadrupole couplings of various elements lay typically 10% from the measured ones, and within 25% four times in five, though small ones can be far off."}, "notes": ["The gradients are for atoms at rest. Vzz is the tensor's principal value of largest size. A coupling is the size of eQVzz/h, for the isotope's tabulated quadrupole moment Q (Stone, IAEA, INDC(NDS)-0833, 2021).", "Spin–orbit coupling is left out, which can move the gradients at and beside Hf. In our tests it moved some heavy elements' by next to nothing, and Bi's in Bi₂Se₃ by over half.", "The remaining notes are on the crystal's structure and ground state.", "The gap in r²SCAN is typically 20 to 30% too narrow, by our tests."], "values": {"sites": {"Li": {"Vzz_1e21_V_per_m2": 0.191, "asymmetry": 0.0, "Vzz_axis": "along c", "isotope": "7Li", "quadrupole_coupling_size_MHz": 0.184, "highest_NQR_line_MHz": 0.092}, "Ba": {"Vzz_1e21_V_per_m2": -2.09, "asymmetry": 0.0, "isotope": "137Ba", "quadrupole_coupling_size_MHz": 11.9, "highest_NQR_line_MHz": 5.97}, "Hf": {"Vzz_1e21_V_per_m2": -3.49, "asymmetry": 0.0, "isotope": "177Hf", "quadrupole_coupling_size_MHz": 285, "highest_NQR_line_MHz": 61.0}, "S": {"Vzz_1e21_V_per_m2": -0.99, "asymmetry": 0.42, "isotope": "33S", "quadrupole_coupling_size_MHz": 1.66, "highest_NQR_line_MHz": 0.854}}}, "structure": {"cell": {"a": 6.793, "c": 8.337}, "sites": [["Li", "4d", 0, 0.5, 0.25], ["Ba", "2a", 0, 0, 0], ["Hf", "2b", 0, 0, 0.5], ["S", "8i", 0.2018, 0.2018, 0.3324]], "relaxed_in": "r²SCAN", "starting_structure": "a calculated one from the Alexandria database"}, "ground_state": {"method": "r²SCAN", "program": "dft", "energy_above_hull_meV_per_atom": 71, "magnetic_order": "none"}, "run_times": {"this_property": ["r²SCAN single point with electric field gradients (8 atoms, 192 k-points): 18 s on 4 vCPUs (Intel Xeon)."]}}